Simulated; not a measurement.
{"formula": "NaBaY(BO3)2", "space_group": "R-3", "property": "spin–orbit splittings at the band edges", "method": {"name": "r²SCAN with spin–orbit coupling", "program": "dft", "known_error": "In our tests on 11 semiconductors with no atom heavier than tellurium, r²SCAN's split-off energies were typically 5% under the measured ones (in Carrier and Wei, arXiv:cond-mat/0403409), while its gaps are usually too narrow, and its spin splittings have had only one test against measurement (Sakano et al., arXiv:1205.3005)."}, "notes": ["The bands, and so the gap, were made self-consistent with spin–orbit coupling, with no atom moved.", "The crystal has an inversion, which with time reversal keeps every level twofold, so no band's spins are split.", "Coordinates of k are in the reciprocal axes of the conventional cell.", "The remaining notes are on the crystal's structure and ground state.", "The gap in r²SCAN is typically 20 to 30% too narrow, by our tests."], "values": {"r²SCAN_gap_without_the_coupling_eV": 4.59, "r²SCAN_gap_with_the_coupling_eV": 4.59, "valence_top_at": "zone-boundary point k = (0, 0, 1.5)", "conduction_bottom_at": "Γ", "valence_spin_splitting_meV": 0, "valence_spin_splitting_coefficient_α_eV_Å": 0, "conduction_spin_splitting_meV": 0, "conduction_spin_splitting_coefficient_α_eV_Å": 0}, "structure": {"cell": {"a": 5.345, "c": 35.929}, "sites": [["Na", "6c", 0, 0, 0.1172], ["Ba", "6c", 0, 0, 0.3984], ["Y", "3a", 0, 0, 0], ["Y", "3b", 0, 0, 0.5], ["B", "6c", 0, 0, 0.2062], ["B", "6c", 0, 0, 0.294], ["O", "18f", 0.0421, 0.4609, 0.8727], ["O", "18f", 0.0369, 0.5166, 0.3729]], "relaxed_in": "r²SCAN", "starting_structure": "a calculated one from the Materials Project"}, "ground_state": {"method": "r²SCAN", "program": "dft", "energy_above_hull_meV_per_atom": 12, "magnetic_order": "none"}, "notes_on_the_results": {"notes": ["Without the coupling, neither edge is a threefold level that lies clear of the other bands, so no split-off energy is given."]}, "run_times": {"this_property": ["r²SCAN+SOC single point with band energies (22 atoms, 49 k-points, with a search for the band edges over many further k-points): 39 s on 16 vCPUs (Intel Xeon)."]}}